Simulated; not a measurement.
{"formula": "RbFe(SO4)2", "space_group": "P-3", "property": "band gap", "method": {"name": "HSE06, without phonons or spin–orbit coupling", "program": "dft", "known_error": "In our tests on 44 magnetic insulators of 3d metals, HSE06 missed the measured gap, mostly an edge of absorption, by 0.7 eV on average, and was usually too wide."}, "notes": ["Whether the gap is direct is judged in the zone of the magnetic cell, which is twice as large as the crystal's primitive cell and folds its bands.", "Excitations within a partly filled d shell can absorb light far below this gap.", "The remaining notes are on the crystal's structure and ground state.", "r²SCAN+U can choose the wrong magnetic order, or give one to a crystal that really has none."], "structure": {"cell": {"a": 4.871, "c": 8.328}, "sites": [["Rb", "1a", 0, 0, 0], ["Fe", "1b", 0, 0, 0.5], ["S", "2d", "1/3", "2/3", 0.2964], ["O", "2d", "1/3", "2/3", 0.1222], ["O", "6g", 0.0703, 0.36, 0.3569]], "relaxed_in": "r²SCAN+U (U = 2.5 eV on Fe)", "starting_structure": "a calculated one from the Materials Cloud three-dimensional crystals database, as copied in the data set Massive Atomic Diversity"}, "values": {"band_gap_eV": 3.73, "gap_type": "direct", "least_direct_gap_eV": 3.73, "sizes_of_the_largest_moments_within_atomic_spheres_μB": {"Fe": 4.12}}, "ground_state": {"method": "r²SCAN+U", "program": "dft", "energy_above_hull_meV_per_atom": 0, "band_gap_eV": 2.61, "magnetic_order": "antiferromagnetic"}, "run_times": {"this_property": ["HSE06 single point with band energies (24 atoms, 32 k-points, bands at 1 k-point, spin-polarised): 58 s on 16 vCPUs (AMD EPYC)."]}}